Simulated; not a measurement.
{"formula": "Ba2MnPtO6", "space_group": "P-3m1", "property": "relaxed structure and formation energy", "method": {"name": "r²SCAN+U (U = 1.7 eV on Mn)", "program": "dft", "known_error": "On oxides and halides with a U in our tests, it missed measured formation enthalpies by 0.03 eV per atom and volumes by 1% on average. Its competing phases and elements may have used any of our builds. Put on one zero, their energies agreed within 0.13 meV per atom in nine of ten, but about one magnetic run in fifty ended in another state."}, "notes": ["A learned potential took the relaxation's first steps, and DFT finished it. No distortion of lower symmetry was looked for, except any that an order of spins or orbitals brings, so the crystal may be unstable against one.", "The values with spin–orbit coupling rest on a further run, with no atom moved and the spins started along c. All the others leave it out.", "The hull is built from a list of measured and predicted phases of these elements, in the same method. Most of those were relaxed by a learned potential and then loosely by DFT, which in a few left the potential's cell as it was.", "The energies of the metals with a U, and of O₂, F₂ and Cl₂, each have a shift that is fitted to measured formation enthalpies.", "The formation energy is relative to bcc Ba, Mn's fitted energy, fcc Pt and O₂'s fitted energy.", "Our list of phases has no other structure of this formula, so none was compared.", "Its gap is called direct or indirect in the zone of the magnetic cell, which is twice as large as the crystal's primitive cell and folds its bands.", "In our tests on oxides, the gap in r²SCAN with a U missed measured ones by 0.5 eV on average, and was about as often too wide as too narrow.", "r²SCAN+U can choose the wrong magnetic order, or give one to a crystal that really has none."], "values": {"formation_energy_eV_per_atom": -2.167, "energy_above_hull_meV_per_atom": 16, "band_gap_eV": 2.44, "gap_is_direct": false, "least_direct_gap_eV": 2.46, "density_g_per_cm3": 7.12, "volume_Å3_per_atom": 14.47, "magnetic_order": "antiferromagnetic", "kind_of_order_is_decided_in_this_method": true, "net_moment_μB_per_formula_unit": 0.0, "formation_energy_with_spin_orbit_eV_per_atom": -2.174, "band_gap_with_spin_orbit_eV": 2.35, "dimensions_of_bonding": 3, "is_polar": false, "nearest_neighbours_Å": {"Mn–O": 1.91, "Pt–O": 2.02, "Ba–O": 2.86}, "neighbours": {"Ba": "12 O (6 at 2.86, 3 at 3.01 and 3 at 3.26 Å) [BaO₁₂ anticuboctahedron]", "Mn": "6 O at 1.91 Å [MnO₆ octahedron, angles 85 to 95°]", "Pt": "6 O at 2.02 Å [PtO₆ octahedron, angles 79 to 101°]", "O": "1 Mn at 1.91 Å, 1 Pt at 2.02 Å (Mn–O–Pt 81°) and 4 Ba (2 at 2.86, 1 at 3.01 and 1 at 3.26 Å)"}, "shortest_distances_of_other_pairs_Å": {"Mn–Pt": 2.56, "Ba–Mn": 3.51, "Ba–Pt": 3.56}, "lowest_mixture_of_other_formulas": [{"formula": "BaMnO3", "space_group": "P6_3mc", "share_of_atoms": 0.5, "formation_energy_eV_per_atom": -2.539, "structure_is_from": "the Materials Project"}, {"formula": "BaPtO3", "space_group": "P6_3cm", "share_of_atoms": 0.5, "formation_energy_eV_per_atom": -1.827, "structure_is_by_analogy": true}], "energy_above_that_mixture_meV_per_atom": 16}, "structure": {"cell": {"a": 5.712, "c": 5.12}, "sites": [["Ba", "2d", "1/3", "2/3", 0.2364], ["Mn", "1a", 0, 0, 0], ["Pt", "1b", 0, 0, 0.5], ["O", "6i", 0.1511, 0.8489, 0.7667]], "relaxed_in": "r²SCAN+U (U = 1.7 eV on Mn)", "before_relaxation": {"source": "a calculated one from the Alexandria database", "space_group": "P-3m1", "cell": {"a": 5.789, "c": 5.216}, "sites": [["Ba", "2d", "1/3", "2/3", 0.2367], ["Mn", "1a", 0, 0, 0], ["Pt", "1b", 0, 0, 0.5], ["O", "6i", 0.1512, 0.8488, 0.7657]]}}, "notes_on_the_results": {"notes": ["Through its 12 O, Ba shares faces with 8 Ba, 3 Mn and 3 Pt, and corners with 6 Ba, 3 Mn and 3 Pt. Through its 6 O, Mn shares faces with 6 Ba and 2 Pt, and corners with 6 Ba. Through its 6 O, Pt shares faces with 6 Ba and 2 Mn, and corners with 6 Ba.", "Occupations of the d shells' natural orbitals, out of 1 for each spin, with U = 1.7 eV on Mn: Mn, majority 1.00, 0.99 × 2, 0.49 × 2 and minority 0.33 × 2, 0.15, 0.14 × 2."]}, "run_times": {"relaxation_and_ground_state": ["The learned potential PET-OMat, first guess at the structure, which DFT may not use (10 atoms): 8 s on 4 vCPUs (AMD EPYC).", "r²SCAN+U single point, 8 runs: from 6 s (10 atoms, 80 k-points, light settings) to 22 s (10 atoms, 384 k-points, spin-polarised) on 4 vCPUs (AMD EPYC), summing to 1.8 min.", "r²SCAN+U single point (20 atoms, 192 k-points, spin-polarised): 26 s on 16 vCPUs (AMD EPYC).", "r²SCAN+U relaxation (10 atoms, 80 k-points, spin-polarised, 6 steps): 15 s on 4 vCPUs (AMD EPYC).", "r²SCAN+U relaxation (20 atoms, 192 k-points, spin-polarised, 4 steps): 38 s on 16 vCPUs (AMD EPYC).", "r²SCAN+U single point with band energies, 3 runs (20 atoms, spin-polarised): from 15 s (24 k-points, bands at 11 k-points) to 58 s (192 k-points, bands at 84 k-points) on 16 vCPUs, summing to 1.7 min.", "r²SCAN+U+SOC single point with band energies (20 atoms, 24 k-points, bands at 11 k-points): 75 s on 16 vCPUs (AMD EPYC).", "Together these used 73 vCPU-minutes."]}}